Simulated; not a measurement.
{"formula": "Zr6MoIn5", "space_group": "P2/m", "property": "optical response and colour of a metal", "method": {"name": "r²SCAN", "program": "dft", "known_error": "In our tests on 21 metals, its reflectance near 633 nm missed the measured one by 4 percentage points in the median, but by 19 to 28 in copper, TiN and AuAl₂, and in an earlier test by 38 in VN."}, "notes": ["The spectrum is that of independent particles, without local fields or spin–orbit coupling. The free electrons' damping isn't calculated, but taken as 0.1 eV. The transitions between bands are smeared by 0.1 eV, and their lifetimes, which would smooth peaks and dips, are left out.", "A reflectance is a flat surface's at normal incidence, and the colour is that of its mirror reflection in daylight. They and ε are means over polarisations. The film is free-standing and has that mean ε, and the sunlight is AM1.5G. The sphere is far smaller than the wavelength, and a value for a range is a mean over photon energy.", "The lowest plasmon is taken as the first energy at which ε₁ rises through zero with an ε₂ under 2, or under 5 if that zero is sharp. The strongest peak of energy loss can lie far higher. Over 8 eV ε₁ often grazes zero, so the plasmon can be many eV wide, and another zero could have counted. Its energy hasn't been tested against measurement."], "values": {"unscreened_plasma_energy_of_free_electrons_eV": 2.53, "least_unscreened_plasma_energy_over_polarisations_eV": 2.43, "polarisation_of_plasmon_and_onset": "none, as they are those of the mean ε", "lowest_plasmon_eV": 14.53, "interband_onset_eV": null, "reflectance_percent": {"450 nm": 50, "550 nm": 53, "633 nm": 54, "650 nm": 54}, "permittivity_at_633_nm": {"ε1": 4.0, "ε2": 24}, "interband_ε2": {"0.5 eV": 63, "0.75 eV": 47, "1 eV": 37, "1.25 eV": 30, "1.5 eV": 24, "2 eV": 23, "3 eV": 16, "5 eV": 9.8}, "colour_CIELAB": {"L*": 78, "a*": -1, "b*": 3, "C*": 3}, "sunlight_absorbed_by_an_opaque_piece_percent": 44, "daylight_through_a_10_nm_film_percent": 20, "width_of_hyperbolic_range_eV": 0.0, "absorption_of_a_small_sphere_in_water_um2_per_um3": {"400 to 700 nm": 13, "700 to 1350 nm": 4.9}, "mean_interband_ε2_from_800_to_2500_nm": 38}, "structure": {"cell": {"a": 5.288, "b": 6.377, "c": 7.63, "beta": 94.26}, "sites": [["Zr", "2i", 0, 0.2438, 0], ["Zr", "4o", 0.3484, 0.2437, 0.6794], ["Mo", "1d", 0.5, 0, 0], ["In", "1e", 0.5, 0.5, 0], ["In", "2m", 0.1657, 0, 0.3319], ["In", "2n", 0.1582, 0.5, 0.3419]], "relaxed_in": "r²SCAN", "starting_structure": "a calculated one from the Alexandria database"}, "ground_state": {"method": "r²SCAN", "program": "dft", "energy_above_hull_meV_per_atom": 46, "magnetic_order": "none"}, "notes_on_the_results": {"notes": ["The free electrons' plasma energy is 2.53 eV (2.6 at 15° from a, 2.6 along b and 2.4 at 10° from c). The mean ε₁ first rises through zero at 0.46 eV, but with an ε₂ of 71 that is too damped to count as a plasmon. The lowest zero that is sharp, or has little loss, is the plasmon at 14.53 eV.", "The mean ε₂ of the transitions between bands is already over 1 at 0.3 eV, the lowest energy that is looked at, so no onset is given. A clear window, in which it stays under 1 just above the plasmon, is looked for only where the plasmon lies under 5 eV.", "The absorption of a small sphere of it in water has no strong, clear peak between 0.5 and 5 eV, but rises to 52 μm² per μm³ by 5 eV. The sphere's plasmon needs ε₁ near −3.5 and a small ε₂.", "From 2.33 eV to 3.23 eV, ε₁ is negative for one polarisation and positive for another, and that is the widest of several such stretches. But to count as hyperbolic it has to be larger in size than ε₂ in both, and no such range is 0.05 eV wide. Within that stretch it comes nearest at 2.75 eV, where ε is −1.9 + 15i at 46° from c and 2.1 + 18i along b."]}, "run_times": {"this_property": ["r²SCAN single point with independent-particle optics (12 atoms, 240 k-points, 120-point k-mesh for the optics, 185 bands, k·p interpolation between the k-points): 58 s on 16 vCPUs (AMD EPYC)."]}}